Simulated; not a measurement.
{"formula": "Ti6MoRu5", "space_group": "Immm", "property": "electric field gradients and quadrupole couplings", "method": {"name": "r²SCAN", "program": "dft", "known_error": "In our tests on 74 crystals, 83 quadrupole couplings of various elements lay typically 10% from the measured ones, and within 25% four times in five, though small ones can be far off."}, "caution": "Some of these results are doubtful; see the notes after them.", "structure": {"cell": {"a": 4.355, "b": 6.15, "c": 13.068}, "sites": [["Ti", "4g", 0, 0.2494, 0], ["Ti", "8l", 0, 0.2504, 0.3334], ["Mo", "2b", 0, 0.5, 0.5], ["Ru", "2c", 0.5, 0.5, 0], ["Ru", "4i", 0, 0, 0.1689], ["Ru", "4j", 0.5, 0, 0.3334]], "relaxed_in": "r²SCAN", "starting_structure": "a calculated one from the Alexandria database"}, "values": {"sites": null}, "ground_state": {"method": "r²SCAN", "program": "dft", "energy_above_hull_meV_per_atom": 14, "magnetic_order": "none"}, "notes_on_the_results": {"notes": ["The gradients are for atoms at rest. Vzz is the tensor's principal value of largest size, in 10²¹ V/m², and η its asymmetry. C_Q is the size of eQVzz/h, for ⁴⁹Ti, which has spin 7/2 and Q = +247 mb (Stone, IAEA, INDC(NDS)-0833, 2021). A site's number counts its element's sites in the structure's order. None is given as a value, since a gradient at Ti didn't settle.", "The gradient at Ti1 didn't settle, since its Vzz of about −0.22 changes by 0.09 on a coarser mesh of k-points.", "The gradient at Ti2 didn't settle, since its Vzz of about −0.15 changes by 0.08 on a coarser mesh of k-points.", "Vzz at other sites: Mo −0.63, Ru1 −4.56, Ru2 +2.34, Ru3 −0.24 (with η = 0.86, so of unsure sign). Vzz at Ru3 is unsure, since it changes much with the k-points.", "At another element's site that isn't called unsure, a coarser mesh of k-points may change the gradient by up to a quarter, or by 0.04 × 10²¹ V/m² where it is small."]}, "run_times": {"this_property": ["r²SCAN single point with electric field gradients (12 atoms, 1,125 k-points): 22 s on 16 vCPUs (Intel Xeon).", "r²SCAN single point with electric field gradients (12 atoms, 480 k-points): 43 s on 4 vCPUs (Intel Xeon).", "Together these used 8.7 vCPU-minutes."]}}